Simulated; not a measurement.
{"step": "cyclo[CH2CH2CH2CH2CH2CH]* → cyclo[CH2CH2CH2CH2CHCH]* + H*", "face": "Rh(100)", "about": "Part of a network of reactions for the thermal atomic layer deposition of Rh on itself. The slab was cut from the crystal at rev-vdW-DF2's lattice (a = 3.811 Å), and is 7.6 Å thick, with its lowest 60% of atoms held. In rev-vdW-DF2 its surface energy is 14% above that of the lowest face that was tried, (111). In rev-vdW-DF2's tests of this slab with Cl, CO and an adatom, a finer k-mesh than the energies' moved an energy of adsorption by up to 0.01 eV (0.6%), a wider cell (where the site was the same) by 0.007 eV (0.4%), and more held layers by 0.02 eV (1.1%), where the percentages are of those energies' mean size.", "method": "Plane-wave PAW DFT in our DFT code. rev-vdW-DF2 made the structures and vibrations, from starts that learned potentials proposed, and r²SCAN+rVV10, optB88-vdW and RPBE are single points on those structures. optB88-vdW is close kin to rev-vdW-DF2, so their agreement shows little, and RPBE has no dispersion, so it binds large fragments too weakly. A star marks what is adsorbed. Each fragment is alone in its cell on a clean face, where a film that grows is crowded and rough. Energies are electronic, with no zero-point energy unless they say so. The slab is Rh80, with its lowest 48 atoms held, in a cell of 1.16 nm² by 27.5 Å, with a dipole correction. Its k-mesh is 2×2 shifted for structures and 3×3 for energies, which are extrapolated from a Gaussian smearing of 0.2 eV. Each energy had a search for lower electronic states. rev-vdW-DF2's also tested for a magnet, and the other methods have spin only where it found one. Wavenumbers are with the slab held still, so by the reduced mass the stretch of a bond to one of its atoms is too low, by up to about half where that atom is much the lighter. Reactants and products are each at their lowest found, and apart, from runs that aren't among those timed here. Atoms count as bonded within 1.22 times the sum of their covalent radii plus 0.1 Å, and hollows of different stacking aren't told apart.", "search": "The learned potential PET-MAD began 18 scans and 40 guesses with the bonds half made, and refined the lowest, which it also tried at 24 other places. Another learned potential climbed from 32 copies of the lowest tops. DFT tried 3 of the lowest paths, and a lower one may exist. Moves between sites and conformers are taken to be faster than the step. One calculator jumped between all these structures, which is the likely cause of any warning on its trajectory's energy.", "known_errors": ["Against 15 barriers of small molecules on Ru, Rh, Ir and NiAl, derived from measurements (three are those of functionals that match molecular beams, one of them RPBE), the mean absolute error was 0.41 eV (46% of the mean size) in rev-vdW-DF2, 0.50 (55%) in r²SCAN+rVV10, 0.35 (39%) in optB88-vdW and 0.16 (18%) in RPBE. On average rev-vdW-DF2 put the 7 from the gas 0.56 eV (77%) too low, the 5 splittings on the surface 0.29 eV (31%) too low and the 3 recombinations 0.28 eV (22%) too high. In rev-vdW-DF2, 29 differences between them of over 0.2 eV (0.87 on average) were 58% off, and 86% had the right sign. So rev-vdW-DF2 missed our pass mark (0.2 eV and 25%, with differences under 50% off and 85% right in sign). RPBE met it. Trends between faces are barely tested. No measured case had a halogen, a precursor or a large ligand, or was on Mo or a silicide.", "A random 162 steps were searched again on PET-MAD alone, about three times as hard and from another seed. In rev-vdW-DF2 its top was over 0.1 eV lower (about 14% of a typical barrier) in 24, and that much higher in 11. Only 10 of the lower ones were converged saddles that lead to the products, and those were at most 0.5 eV lower.", "As a test of the program alone, VASP made r²SCAN+rVV10 single points on the same structures for 1099 steps of smaller fragments without spin. Its barriers differed from our DFT code's by a mean 0.004 eV (0.6% of their mean size), and by at most 0.03."], "outcome": "The top is a saddle that was converged on DFT's forces, with a negative curvature along its mode. DFT relaxations from its two sides gave the structures before and after it. Those could stop at 0.05 eV/Å, so either may be a shelf and no true minimum.", "top_above_the_reactants_eV": {"rev-vdW-DF2": 0.29, "r²SCAN+rVV10": 0.29, "optB88-vdW": 0.38, "RPBE": 0.32, "range": "0.09 eV, 28% of their mean size (0.09 eV without RPBE)"}, "reaction_energy_eV": {"rev-vdW-DF2": -0.38, "r²SCAN+rVV10": -0.46, "optB88-vdW": -0.31, "RPBE": -0.22, "range": "0.24 eV, 70% of their mean size (0.15 eV without RPBE)", "signs": "agree"}, "rates": {"about": "By transition-state theory, at kT/h over the highest in free energy of the top and the two sides, with no tunnelling, diffusion or count of equivalent paths. Where two fragments meet, a constant is per site, and is to be multiplied by both coverages. The adsorbate's atoms vibrate harmonically on a rigid slab, with imaginary modes and those under 50 cm⁻¹ raised to that, which understates the entropy of what is loosely bound.", "°C": [200, 300, 400], "forward": {"rev-vdW-DF2_zero_point_change_to_the_top_eV": -0.12, "rev-vdW-DF2_prefactor_over_the_top_at_300_°C_per_s": "3.5e+12", "log10_rate_constant_per_s": {"rev-vdW-DF2": [10.7, 11.0, 11.3], "r²SCAN+rVV10": [10.7, 11.0, 11.3], "optB88-vdW": [9.7, 10.3, 10.7], "RPBE": [10.3, 10.8, 11.1], "range": [1.0, 0.7, 0.6], "range_without_RPBE": [1.0, 0.7, 0.6]}}, "backward": {"rev-vdW-DF2_zero_point_change_to_the_top_eV": 0.02, "rev-vdW-DF2_prefactor_over_the_top_at_300_°C_per_s": "3.9e+12", "log10_rate_constant_per_s": {"rev-vdW-DF2": [5.1, 6.5, 7.4], "r²SCAN+rVV10": [4.3, 5.8, 6.8], "optB88-vdW": [5.0, 6.3, 7.3], "RPBE": [6.5, 7.6, 8.3], "range": [2.2, 1.8, 1.5], "range_without_RPBE": [0.8, 0.7, 0.6]}}}, "in_rev-vdW-DF2": {"apart": {"cyclo[CH2CH2CH2CH2CH2CH]*": "C to 1 Rh", "cyclo[CH2CH2CH2CH2CHCH]*": "C to 1 Rh (×2); H to 1 Rh", "H*": "H to 2 Rh"}, "along_the_path": {"before": {"eV_against_the_top_on_the_structures_mesh": -0.23, "parting_C3–H4_Å": 1.15, "bonded": "C to 1 Rh; H to 1 Rh (×2)"}, "top": {"eV_against_the_top_on_the_structures_mesh": 0.0, "parting_C3–H4_Å": 1.51, "bonded": "C to 1 Rh (×2); H to 2 Rh; H to 1 Rh"}, "after": {"eV_against_the_top_on_the_structures_mesh": -0.56, "parting_C3–H4_Å": 3.09, "bonded": "C to 1 Rh (×2); H to 2 Rh; H to 1 Rh"}}, "at_the_top": {"bonds_to_the_slab_Å": {"C1–Rh(s)": [2.13], "C3–Rh(s)": [2.29], "H4–Rh(s)": [1.7, 2.0], "H16–Rh(s)": [1.95]}, "own_bonds_Å": {"C1–C3": 1.49, "C3–C6": 1.54, "C6–C9": 1.52, "C9–C12": 1.53, "C1–C15": 1.51, "C12–C15": 1.54, "C15–H16": 1.15}, "bader_charge_e": -0.02, "bader_charges_e": {"C1": -0.1, "C3": -0.11, "C6": 0.05, "C9": 0.04, "C12": 0.05, "C15": 0.03}, "work_function_eV": {"clean": 5.37, "with_it": 4.49}, "d_band_centre_of_the_bonded_atoms_when_clean_eV": -1.69, "largest_move_of_a_slab_atom_Å": 0.09, "wavenumbers_cm-1": "775i 60 62 106 134 176 226 315 325 417 459 536 605 688 740 788 819 854 862 887 930 984 1005 1039 1069 1080 1112 1137 1225 1246 1256 1266 1282 1312 1318 1327 1340 1418 1424 1435 1576 2388 2860 2879 2898 2913 2917 2966 2971 2974 2987", "structure_Å": "C1 0.00 0.00 2.14; H2 -0.92 -0.51 2.49; C3 -0.11 1.48 2.24; H4 0.92 2.01 1.27; H5 -1.16 1.81 2.20; C6 0.61 2.19 3.40; H7 -0.06 2.09 4.28; H8 0.69 3.26 3.18; C9 1.96 1.57 3.73; H10 2.39 2.06 4.62; H11 2.66 1.75 2.89; C12 1.81 0.06 3.95; H13 1.11 -0.12 4.79; H14 2.77 -0.39 4.23; C15 1.27 -0.62 2.68; H16 2.14 -0.50 1.94; H17 1.15 -1.70 2.81; Rh(s) -0.26 -0.51 0.08; Rh(s) -0.28 2.18 0.07; Rh(s) 2.46 2.19 0.01; Rh(s) 2.45 -0.53 0.02"}}, "run_times": ["a search for a fragment's poses with the learned potential PET-MAD (97 atoms): 701 s on 16 vCPUs (AMD EPYC).", "a search for a step's saddles with the learned potential PET-MAD (97 atoms): 713 s on 16 vCPUs (AMD EPYC).", "rev-vdW-DF2 search for a saddle and its ends in our DFT code, with the learned potential PET-MAD choosing the steps, 2 runs (97 atoms): 225 to 1,195 s each on 16 vCPUs (AMD EPYC, Intel Xeon).", "rev-vdW-DF2 relaxation of a slab in our DFT code (80 atoms): 67 s on 16 vCPUs (Intel Xeon).", "rev-vdW-DF2 single point on a slab in our DFT code, with a search for lower electronic states, 3 runs (80 to 97 atoms): 27 to 740 s each on 16 vCPUs (AMD EPYC).", "r²SCAN+rVV10 single point on a slab in our DFT code, with a search for lower electronic states, 2 runs (80 to 97 atoms): 194 to 508 s each on 16 vCPUs (AMD EPYC, Intel Xeon).", "optB88-vdW single point on a slab in our DFT code, with a search for lower electronic states, 2 runs (80 to 97 atoms): 53 to 73 s each on 16 vCPUs (AMD EPYC).", "RPBE single point on a slab in our DFT code, with a search for lower electronic states, 2 runs (80 to 97 atoms): 53 to 59 s each on 16 vCPUs (AMD EPYC).", "searches for saddles and their ends with a learned potential, and not DFT (97 atoms): 28 s on one shared H100.", "rev-vdW-DF2 force constants of an adsorbate by finite differences in our DFT code, 3 runs (97 atoms): 820 to 2,249 s each on 16 vCPUs (AMD EPYC, Intel Xeon)."]}